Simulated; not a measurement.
{"material": "amorphous Fe₇₃B₁₄Sc₁₃", "nominal_atomic_percent": {"B": 14.0, "Fe": 73.0, "Sc": 13.0}, "how_its_cells_were_made": "The learned potential PET-OMat-S 1.0 cooled 4 melts of about 100 atoms (starting temperature 2700 to 2800 K) at 74 to 78 K/ps, with its pressure corrected to DFT's, to 45% of their starting temperature, and then to 300 K in a few ps. VASP, in r²SCAN at one k-point, with collinear spin from a ferromagnetic start, then relaxed each glass's atoms and volume at 0 K. So fast a quench leaves more disorder than a real glass has, and the composition may really crystallise or unmix.", "cell": "Number 4 of 4. One cell's values scatter about the glass's.", "atoms_in_the_cell": {"B": 15, "Fe": 75, "Sc": 13}, "structure": {"method": "A learned potential's quench, relaxed in r²SCAN by VASP.", "cubic_cell_side_angstrom": 10.814, "positions_angstrom": {"B": [[3.65, 4.27, 2.9], [5.58, 7.77, 6.87], [3.8, 7.45, 6.99], [4.47, 3.16, 9.68], [6.92, 5.07, 9.65], [0.71, 0.98, 6.11], [10.59, 4.89, 9.86], [7.17, 6.16, 3.92], [6.82, 3.03, 4.18], [8.93, 9.56, 1.76], [1.04, 9.07, 2.82], [10.7, 10.33, 6.08], [2.17, 4.04, 6.36], [6.25, 1.34, 0.41], [8.58, 10.23, 8.96]], "Fe": [[10.23, 2.31, 2.04], [7.41, 7.27, 5.77], [4.65, 9.68, 7.9], [0.93, 4.16, 8.19], [3.8, 9.02, 5.74], [7.01, 6.16, 7.98], [2.94, 6.25, 5.22], [1.47, 2.01, 7.68], [4.11, 1.74, 0.45], [10.13, 8.56, 9.06], [4.88, 7.44, 8.86], [2.5, 3.07, 9.85], [1.34, 10.34, 4.48], [6.98, 1.75, 5.82], [7.26, 8.49, 8.22], [4.4, 4.26, 0.96], [6.55, 7.05, 10.63], [6.93, 8.93, 2.06], [8.79, 3.21, 5.08], [5.12, 0.08, 1.88], [0.58, 5.49, 5.93], [5.06, 1.26, 9.11], [5.94, 6.79, 2.31], [6.96, 4.78, 5.44], [3.73, 0.25, 4.38], [4.83, 5.11, 9.29], [6.07, 2.59, 2.14], [2.64, 10.43, 2.24], [5.93, 0.98, 3.9], [1.72, 1.35, 0.89], [9.72, 4.56, 1.0], [7.62, 0.29, 1.51], [2.34, 10.62, 6.77], [2.12, 7.92, 1.19], [3.59, 3.31, 7.77], [5.26, 6.93, 4.75], [10.15, 1.11, 4.55], [0.12, 6.74, 0.05], [2.76, 8.37, 3.7], [6.86, 0.2, 7.83], [4.06, 6.57, 0.27], [0.32, 3.06, 5.74], [8.09, 4.29, 2.98], [10.5, 4.13, 3.57], [5.02, 5.65, 6.86], [10.62, 8.65, 1.3], [2.66, 5.81, 7.61], [9.07, 9.5, 6.98], [0.32, 6.41, 8.43], [8.43, 8.67, 10.71], [2.65, 0.61, 9.14], [3.55, 6.26, 2.73], [9.54, 10.79, 10.78], [5.05, 9.09, 3.58], [10.71, 10.81, 2.27], [6.24, 3.2, 10.46], [2.49, 1.99, 5.52], [7.08, 4.93, 0.88], [1.38, 1.83, 3.37], [2.07, 4.17, 4.18], [8.2, 1.63, 3.35], [0.37, 10.59, 8.3], [4.5, 8.54, 1.4], [5.68, 4.68, 3.22], [8.2, 2.57, 0.9], [8.61, 3.91, 9.76], [2.17, 5.55, 9.97], [8.81, 6.34, 9.7], [9.18, 5.94, 4.72], [3.49, 10.07, 10.79], [1.06, 10.05, 10.7], [9.39, 7.18, 7.02], [7.75, 1.36, 9.69], [3.65, 2.25, 2.78], [4.67, 1.01, 6.63]], "Sc": [[10.71, 2.27, 10.01], [6.13, 9.85, 10.29], [1.08, 8.13, 6.29], [6.44, 3.29, 7.83], [9.53, 9.06, 4.2], [0.75, 6.59, 3.26], [9.21, 4.61, 7.31], [8.71, 6.86, 1.98], [2.31, 8.31, 9.07], [4.58, 3.47, 5.21], [1.63, 4.12, 1.41], [6.58, 9.81, 5.58], [9.32, 1.42, 7.29]]}}, "density": {"method": "The volume that VASP's r²SCAN gave after the learned potential's quench.", "known_error": "Against 31 measured amorphous metals it was 3% high on average, and its root-mean-square error in a change was 9%.", "g_per_cm3": 6.48}}